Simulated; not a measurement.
{"title": "On chlorinated monoclinic HfO₂(-111), with 9.2 Cl per nm², one Hf atom takes 2 OH in exchange for the surface's halide", "sort": "ligand exchange", "process": "A model of a step in thermal atomic layer etching. Materials and reagents are varied systematically, so this pair needn't be a known or workable etch.", "surface": "chlorinated monoclinic HfO₂(-111), with 9.2 Cl per nm². The reacting atom is one of the top Hf atoms, chosen for its bonds to Cl. As prepared it has 4 O and 3 Cl as neighbours, of which no Cl is terminal. But the starting surface here is a rebuilt form that a search found, 0.76 eV below the prepared one in r²SCAN+rVV10, in which the Hf atom has already come out onto the surface, 3.2 Å from its site, and has 5 Cl and 1 O as neighbours. Some O and Cl have also changed sites.", "notation": "Each energy is that of its equation's right side less the left, so it's negative where energy is released. What isn't in square brackets is a gas.", "series": [{"series": "On chlorides, heavier halides and chlorinated surfaces, a metal atom takes 2 OH in exchange for the surface's halide", "what_changes": "the surface", "here": "chlorinated monoclinic HfO₂(-111), with 9.2 Cl per nm²"}, {"series": "On chlorinated monoclinic HfO₂(-111), with 9.2 Cl per nm², one Hf atom takes 2 of an anionic ligand in exchange for the surface's halide", "what_changes": "the ligand", "here": "OH"}, {"series": "On chlorinated monoclinic HfO₂(-111), with 9.2 Cl per nm², one Hf atom takes one OH after another", "what_changes": "their number", "here": 2}], "method": {"slab": "The slab was cut from the bulk crystal, with 3 trilayers, of which the lowest is held. Some of the top layer's O were each exchanged for two Cl, at places that were sought with the learned potential PET-MAD and ranked in r²SCAN+rVV10. Its back has the same ending, which is held too. For this record DFT relaxed all but the 42 held atoms of the slab's 120 (Hf₃₆O₆₀Cl₂₄), in a periodic cell of 11.87 by 12.09 Å at 114° (1.31 nm²) that is 30 Å high.", "dft": "Plane-wave PAW DFT in our DFT code, with a cutoff of 570 eV (around which the plane waves fade out), the Γ point alone, Gaussian smearing of 0.02 eV and a dipole correction. Each gas is one molecule in a box, at the same cutoff. Structures were converged on r²SCAN+rVV10's own forces, to 0.03 eV/Å unless a doubt says otherwise, by our optimiser, in which a learned potential only chooses the next point. Each energy is then a single point with a search for lower electronic states, magnetic ones included. The values in HSE06-D3(BJ), rev-vdW-DF2, RPBE and ωB97M-V are such single points on r²SCAN+rVV10's structures, and not those methods' own minima or saddles. RPBE has no dispersion term, so can put a state that dispersion binds, as it does a large adsorbed molecule, far too high.", "search": "Each changed surface was searched with the potential PET-MAD-S 1.6, learned from r²SCAN without spin, with D3(BJ) added, in 288 to 528 relaxations from random starts, short hot dynamics, ligands placed anew and hops of anions. Only forms in which every ligand is whole and bonded to the reacting atom, and no other metal atom has moved by over 1.6 Å, were counted. Those counts include a deeper search, from new starts and with more moves of anions, for the starting surface, the surface with 1 OH on its Hf atom and 1 Cl fewer, the surface with 2 OH on its Hf atom and 2 Cl fewer and the surface without its Hf atom and 4 Cl. The prepared surface stays the start unless DFT puts another form over 0.1 eV lower. The vacancy was also searched without the limit on moves, which gained 0.1 eV at most. More starts were then made from these states' forms and their relatives' (with other ligands, or more or fewer, on this slab or a like one), and most were first relaxed and ranked with a second learned potential. Such a start led DFT to the given form of [the starting surface] and [the surface with 2 OH on its Hf atom and 2 Cl fewer]. This record's counts and times leave out that ranking, and the starts that weren't kept. Molecules' shapes and spins were searched with the learned potential OrbMol-v2. DFT relaxed the lowest one or few of each, and its own lowest is given. A lower form may exist."}, "known_errors": ["This sort missed our check against the temperatures at which chlorosilanes and TiCl₄ begin to etch fluoride powders, which tests only an order. Over 17 cases, the energy of an atom's whole removal from one flat face in r²SCAN+rVV10 put 28 of 38 like pairs (74%) in the measured order, where the mark was 75% and chance gives 50%. Those cases rest on seven slabs, and no other ligand or sort of surface was tested.", "A search with twice the effort and another seed led DFT to a form of one of the changed surfaces over 0.1 eV lower in 11 of 46 repeated cases (by up to 1.33 eV). Those repeats were made without any deeper search. On halides, slabs with 1.5 to 2.1 times the atoms changed 12 cases' energies by 0.076 eV on average (2.1% of their mean size), and by at most 0.22. VASP, on the same structures and where it found the same total moments, changed 26 cases' energies by 0.035 eV on average (1.3% of their mean size), and by at most 0.18. A finer k-mesh changed 24 cases' energies by 0.007 eV on average (0.2% of their mean size), and by at most 0.08.", "With two or more ligands on the atom, one search alone can miss a far lower form. ", "Molecules and crystals passed our check of the changes between like cases, against measured or tabulated enthalpies, which include the vibrations that these energies lack. r²SCAN+rVV10's mean errors, with their shares of the enthalpies' mean size, were 0.17 eV (5%) for 19 sublimations of halides, 0.10 eV (9%) for 13 gaseous dimers and adducts, 0.31 eV (33%) for 9 gas reactions that each exchange two to four F for Cl (half of it from InF₃ alone) and 0.33 eV (35%) for 4 reactions that form gaseous acetylacetonates. In the first two groups its values mostly lie above the enthalpies. On r²SCAN+rVV10's structures the four shares were 4, 8, 50 and 52% in HSE06-D3(BJ); 11, 10, 39 and 46% in rev-vdW-DF2; 43, 42, 41 and 53% in RPBE; 4, 5, 35 and 24% in ωB97M-V.", "Energies are electronic ones, extrapolated to no smearing, with no zero-point, thermal or entropy terms and no spin–orbit coupling. They hold for this slab and coverage, and the slab's size wasn't varied for this case.", "These are differences between minima. No barrier was calculated, nor any decomposition of the ligands, and each gas is the one written molecule, though some would condense or form larger ones."], "doubts": ["Its Cl are crowded, as close as about 3 Å, so taking one off also releases strain."], "values": [{"quantity": "energy to take up the last ligand from its acid", "definition": "[the surface with 1 OH on its Hf atom and 1 Cl fewer] + H₂O → [the surface with 2 OH on its Hf atom and 2 Cl fewer] + HCl", "eV": {"r²SCAN+rVV10": -0.3, "HSE06-D3(BJ)": -0.1, "rev-vdW-DF2": -0.28, "ωB97M-V": -0.22}}, {"quantity": "energy for the atom to leave with its ligands", "definition": "[the surface with 2 OH on its Hf atom and 2 Cl fewer] → [the surface without its Hf atom and 4 Cl] + HfCl₂(OH)₂", "eV": {"r²SCAN+rVV10": 3.45, "HSE06-D3(BJ)": 3.52, "rev-vdW-DF2": 2.63, "ωB97M-V": 3.57}}, {"quantity": "energy for the atom to leave as its plain halide", "definition": "[the starting surface] → [the surface without its Hf atom and 4 Cl] + HfCl₄", "eV": {"r²SCAN+rVV10": 2.27, "HSE06-D3(BJ)": 2.53, "rev-vdW-DF2": 1.85, "RPBE": 0.02, "ωB97M-V": 2.51}, "agreement": "The 4 methods with dispersion agree on the sign, and span 0.68 eV, or 30% of r²SCAN+rVV10's value."}, {"quantity": "energy of the whole removal from this site", "definition": "[the starting surface] + 2 H₂O → [the surface without its Hf atom and 4 Cl] + HfCl₂(OH)₂ + 2 HCl", "eV": {"r²SCAN+rVV10": 2.83, "HSE06-D3(BJ)": 3.15, "rev-vdW-DF2": 2.35, "ωB97M-V": 2.98}}], "notes": ["In the search for the surface with 1 OH on its Hf atom and 1 Cl fewer, the learned potential met a form 0.59 eV below its own lowest, in which a ligand was no longer bonded to the reacting atom, and which DFT didn't calculate. That form was passed over, so the state may be metastable.", "With 1 OH, 2 of the surface's own O have changed site. That state's energy includes this, on which the methods can differ much.", "With 1 OH, the Hf atom has sunk back towards the slab, which undoes part of the rebuilding.", "In the search for the surface with 2 OH on its Hf atom and 2 Cl fewer, the learned potential met a form 0.23 eV below the given one, in which a ligand was no longer bonded to the reacting atom, and which DFT didn't calculate. That form was passed over, so the state may be metastable.", "With 2 OH, 1 OH lies under the surface, and no way there was calculated. So that state's energy isn't that of binding on top.", "With 2 OH, 1 of the surface's own O has changed site. That state's energy includes this, on which the methods can differ much.", "With 2 OH, the Hf atom has sunk back towards the slab, which undoes part of the rebuilding.", "Around the vacancy, 1 of the surface's own O has changed site. That state's energy includes this, on which the methods can differ much."], "states": {"about": "All of these are r²SCAN+rVV10's, unless a key names another method. An atom's number is its place in the cell, and a bonded neighbour is any atom within about 1.3 times the sum of the covalent radii. A slab's gap and edges are those of the whole thin slab at its k-points, surface states and underside included, so they aren't the material's own. Where a molecule has no bound empty level, its LUMO is a state of its box. The dipole is the whole cell's, and is positive where its positive end is on top. Numbers differ from state to state. Positions are those of the reacting atom, its ligands and their bonded neighbours, or of the atoms around a vacancy, with the vacuum along +z.", "each": [{"state": "the starting surface", "formula": "Hf₃₆O₆₀Cl₂₄", "other_starts_relaxed_by_dft_lie_higher_by_eV": [0.72, 0.72, 0.75, 0.76], "bonded_neighbours_Å": {"Hf107": "O104 2.06, Cl109 2.29, Cl110 2.34, Cl120 2.50, Cl114 2.52, Cl116 2.86"}, "bonds_that_tie_it_to_the_surface_Å": {"Hf107": [2.06, 2.5, 2.52, 2.86]}, "bader_charges_e": {"Hf107": 2.5}, "gap_eV": {"r²SCAN+rVV10": 3.55, "HSE06-D3(BJ)": 4.51}, "band_edges_from_the_vacuum_eV": {"r²SCAN+rVV10": {"highest_filled": -7.9, "lowest_empty": -4.36}, "HSE06-D3(BJ)": {"highest_filled": -8.5, "lowest_empty": -4.0}}, "dipole_e_Å": -0.1, "positions_Å": "O104 6.71 9.08 15.71; Hf107 6.29 8.54 17.65; Cl109 7.94 8.76 19.23; Cl110 4.61 7.65 19.00; Cl114 7.03 6.25 16.92; Cl116 3.93 8.69 16.04; Cl120 5.54 10.93 17.63"}, {"state": "the surface with 1 OH on its Hf atom and 1 Cl fewer", "formula": "Hf₃₆HO₆₁Cl₂₃", "other_starts_relaxed_by_dft_lie_higher_by_eV": [0.1], "bonded_neighbours_Å": {"Hf107": "O80 2.03, O104 2.06, O97 2.10, O84 2.15, O120 2.22, Cl113 2.50, Cl115 2.64"}, "bonds_that_tie_it_to_the_surface_Å": {"Hf107": [2.03, 2.06, 2.1, 2.15, 2.5, 2.64]}, "ligands'_bonds_to_metal_atoms_Å": ["OH: O120–Hf88 2.12, O120–Hf101 2.21, O120–Hf107 2.22"], "rise_from_its_starting_place_Å": -2.53, "bader_charges_e": {"Hf107": 2.69, "O120": -1.35, "sum over the ligands": -0.7}, "gap_eV": {"r²SCAN+rVV10": 3.55, "HSE06-D3(BJ)": 4.54}, "dipole_e_Å": -0.04}, {"state": "the surface with 2 OH on its Hf atom and 2 Cl fewer", "formula": "Hf₃₆H₂O₆₂Cl₂₂", "other_starts_relaxed_by_dft_lie_higher_by_eV": [0.07, 0.08, 0.17, 0.24], "bonded_neighbours_Å": {"Hf107": "O80 1.99, O119 2.09, O84 2.10, O121 2.15, Cl112 2.51, Cl109 2.62, Cl114 2.63"}, "bonds_that_tie_it_to_the_surface_Å": {"Hf107": [1.99, 2.1, 2.51, 2.62, 2.63]}, "ligands'_bonds_to_metal_atoms_Å": ["OH: O119–Hf95 2.31, O119–Hf100 2.15, O119–Hf107 2.09", "OH: O121–Hf88 2.16, O121–Hf101 2.31, O121–Hf107 2.15"], "rise_from_its_starting_place_Å": -2.49, "bader_charges_e": {"Hf107": 2.63, "O119": -1.32, "O121": -1.35, "sum over the ligands": -1.43}, "gap_eV": {"r²SCAN+rVV10": 3.58, "HSE06-D3(BJ)": 4.55}, "band_edges_from_the_vacuum_eV": {"r²SCAN+rVV10": {"highest_filled": -7.88, "lowest_empty": -4.3}, "HSE06-D3(BJ)": {"highest_filled": -8.47, "lowest_empty": -3.92}}, "dipole_e_Å": -0.05, "positions_Å": "O80 6.09 6.64 13.66; O84 3.29 7.35 13.81; Hf88 2.12 9.08 14.36; Hf95 1.90 5.67 14.58; Hf100 4.55 3.12 14.99; Hf101 5.18 10.81 14.92; Hf107 4.88 7.09 15.16; Cl109 6.61 8.79 16.14; Cl112 6.52 5.87 16.62; Cl114 2.89 6.49 16.79; O119 4.16 5.21 14.62; H120 4.31 5.24 13.63; O121 3.93 8.98 15.54; H122 3.92 9.36 16.47"}, {"state": "H₂O", "formula": "H₂O", "bonded_neighbours_Å": {"H1": "O2 0.96"}, "bader_charges_e": {"H1": 0.57, "O2": -1.14}}, {"state": "HCl", "formula": "HCl", "bonded_neighbours_Å": {"H1": "Cl2 1.28"}, "bader_charges_e": {"H1": 0.29, "Cl2": -0.29}}, {"state": "the surface without its Hf atom and 4 Cl", "formula": "Hf₃₅O₆₀Cl₂₀", "other_starts_relaxed_by_dft_lie_higher_by_eV": [0.0, 0.34, 0.34, 0.5], "bonded_neighbours_Å": {"Cl115": "Hf94 2.48, Hf101 2.60", "O104": "Hf88 1.93, Hf101 1.98", "Hf101": "O104 1.98, O98 1.98, O77 2.00, O93 2.15, O87 2.29, Cl115 2.60", "Hf94": "O99 2.06, O85 2.11, O82 2.12, O93 2.16, O73 2.22, Cl115 2.48, Cl111 2.68", "Cl108": "Hf59 2.53, Hf89 2.55", "Cl109": "Hf95 2.54, Hf100 2.62", "Hf89": "O105 2.04, O80 2.05, O85 2.20, O83 2.25, O71 2.34, Cl114 2.38, Cl108 2.55", "Hf88": "O104 1.93, O84 2.08, O92 2.14, O79 2.20, O72 2.24, O87 2.26, Cl113 2.69"}, "gap_eV": {"r²SCAN+rVV10": 3.48, "HSE06-D3(BJ)": 4.45}, "dipole_e_Å": 0.34, "positions_Å": "Hf88 2.24 9.04 14.48; Hf89 7.80 5.41 14.71; Hf94 8.46 9.37 14.71; Hf101 5.12 10.62 14.81; O104 3.85 9.27 15.52; Cl108 5.81 6.82 13.96; Cl109 3.71 5.14 16.27; Cl115 6.57 9.03 16.29"}, {"state": "HfCl₂(OH)₂", "formula": "HfH₂O₂Cl₂", "bonded_neighbours_Å": {"Hf1": "O4 1.89, O6 1.89, Cl2 2.34, Cl3 2.34"}, "bader_charges_e": {"Hf1": 2.57, "Cl2": -0.66, "Cl3": -0.66, "O4": -1.26, "O6": -1.26}, "homo_lumo_gap_eV": {"r²SCAN+rVV10": 6.51, "HSE06-D3(BJ)": 7.46}, "positions_Å": "Hf1 7.60 8.26 7.93; Cl2 9.83 7.70 7.54; Cl3 6.19 6.46 7.42; O4 7.14 9.72 6.83; H5 6.86 10.56 6.48; O6 7.39 8.69 9.75; H7 7.22 9.13 10.58"}, {"state": "HfCl₄", "formula": "HfCl₄", "bonded_neighbours_Å": {"Hf1": "Cl5 2.30, Cl4 2.30, Cl2 2.30, Cl3 2.30"}, "bader_charges_e": {"Hf1": 2.39, "Cl5": -0.6}}]}, "run_times": ["r²SCAN+rVV10 relaxation in our DFT code, with the learned potential PET-MAD choosing the steps, 25 runs (115 to 122 atoms): 49 to 175 s each on 16 vCPUs (AMD EPYC, AMD EPYC 9755, Intel Xeon).", "r²SCAN+rVV10 single point in our DFT code, with a search for lower electronic states, 25 runs (115 to 122 atoms): 109 to 361 s each on 16 vCPUs (AMD EPYC, AMD EPYC 9755, Intel Xeon, Intel Xeon 6975P-C).", "search for low forms with the learned potential PET-MAD and D3(BJ), 6 runs (115 to 122 atoms): 1,365 to 3,367 s each on 16 vCPUs (AMD EPYC, Intel Xeon).", "search for low forms with the learned potential PET-MAD and D3(BJ), 3 runs (115 to 120 atoms): 1,703 to 2,134 s each on 32 vCPUs (AMD EPYC, Intel Xeon).", "rev-vdW-DF2 single point in our DFT code, with a search for lower electronic states, 5 runs (115 to 122 atoms): 59 to 175 s each on 16 vCPUs (AMD EPYC, AMD EPYC 9755, Intel Xeon).", "RPBE single point in our DFT code, with a search for lower electronic states, 5 runs (115 to 122 atoms): 42 to 159 s each on 16 vCPUs (AMD EPYC, AMD EPYC 9755, Intel Xeon).", "HSE06-D3(BJ) single point in our DFT code, with a search for lower electronic states, 2 runs (120 to 122 atoms): 22 to 27 s each on one H100.", "ωB97M-V single point in our DFT code, with a search for lower electronic states, 3 runs (120 to 122 atoms): 77 to 98 s each on one H100.", "HSE06-D3(BJ) single point in our DFT code, with a search for lower electronic states, 2 runs (115 to 121 atoms): 547 to 827 s each on 16 vCPUs (AMD EPYC, Intel Xeon 6975P-C).", "a run of our DFT code that needed more memory (121 atoms): 1,615 s on 16 vCPUs (AMD EPYC).", "search for a molecule's low forms with the learned potential OrbMol-v2, 4 runs (2 to 7 atoms): 8 to 20 s each on 8 vCPUs (AMD EPYC, Intel Xeon).", "r²SCAN+rVV10 relaxation of a molecule in our DFT code, with the learned potential OrbMol-v2 choosing the steps, 4 runs (2 to 7 atoms): 13 to 34 s each on 16 vCPUs (AMD EPYC).", "r²SCAN+rVV10 single point of a molecule in our DFT code, with a search for lower electronic states, 4 runs (2 to 7 atoms): 32 to 70 s each on 8 vCPUs (AMD EPYC).", "rev-vdW-DF2 single point of a molecule in our DFT code, with a search for lower electronic states, 4 runs (2 to 7 atoms): 18 to 84 s each on 8 vCPUs (AMD EPYC, AMD EPYC 9755).", "RPBE single point of a molecule in our DFT code, with a search for lower electronic states, 4 runs (2 to 7 atoms): 9 to 24 s each on 8 vCPUs (AMD EPYC, AMD EPYC 9755).", "HSE06-D3(BJ) single point of a molecule in our DFT code, with a search for lower electronic states, 2 runs (2 to 3 atoms): 17 to 20 s each on 8 vCPUs (AMD EPYC).", "ωB97M-V single point of a molecule in our DFT code, with a search for lower electronic states, 2 runs (2 to 3 atoms): 60 to 66 s each on 8 vCPUs (AMD EPYC).", "HSE06-D3(BJ) single point in our DFT code, with a search for lower electronic states (115 atoms): 23 s on one H200.", "ωB97M-V single point in our DFT code, with a search for lower electronic states (115 atoms): 60 s on one H200.", "HSE06-D3(BJ) single point of a molecule in our DFT code, with a search for lower electronic states, 2 runs (5 to 7 atoms): 11 to 12 s each on one H100.", "ωB97M-V single point of a molecule in our DFT code, with a search for lower electronic states (7 atoms): 28 s on one H100.", "ωB97M-V single point of a molecule in our DFT code, with a search for lower electronic states (5 atoms): 16 s on one H200.", "ωB97M-V single point in our DFT code, with a search for lower electronic states (115 atoms): 2,744 s on 16 vCPUs (AMD EPYC)."]}